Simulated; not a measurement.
{"formula": "MnMoO4", "space_group": "P2/c", "property": "quasiparticle band gap", "method": {"name": "G₀W₀ from r²SCAN, without phonons or spin–orbit coupling, but for the values that name the coupling", "program": "VASP 6.6.1", "known_error": "In our tests on 16 magnetic insulators of 3d metals, G₀W₀ from r²SCAN missed the measured gap, mostly an optical one, by 0.35 eV on average and by 1.1 at worst, and was usually too narrow."}, "notes": ["The d orbitals of Mn are filled as in the ground state, but neither r²SCAN nor G₀W₀ has a U.", "Whether the gap is direct is judged in the zone of the magnetic cell, which is twice as large as the crystal's primitive cell and folds its bands.", "VASP gives the quasiparticle levels, in the ground state's magnetic order, and our own scripts extrapolate them in k-points and basis and interpolate them between k-points.", "The remaining notes are on the crystal's structure and ground state.", "r²SCAN+U can choose the wrong magnetic order, or give one to a crystal that really has none."], "values": {"band_gap_eV": 2.09, "gap_type": "indirect, but nearly direct", "least_direct_gap_eV": 2.21, "numerical_error_eV": 0.17, "band_gap_with_spin_orbit_eV": 2.09, "band_gap_in_r²SCAN_eV": 1.41, "quasiparticle_weight_at_valence_top": 0.68, "quasiparticle_weight_at_conduction_bottom": 0.72}, "structure": {"cell": {"a": 4.803, "b": 5.765, "c": 4.958, "beta": 90.62}, "sites": [["Mn", "2e", 0, 0.1867, 0.25], ["Mo", "2f", 0.5, 0.6864, 0.25], ["O", "4g", 0.248, 0.1242, 0.6015], ["O", "4g", 0.2874, 0.3966, 0.0542]], "relaxed_in": "r²SCAN+U (U = 1.7 eV on Mn and 2.7 eV on Mo)", "starting_structure": "a calculated one from the Materials Project"}, "ground_state": {"method": "r²SCAN+U", "program": "our DFT code", "energy_above_hull_meV_per_atom": 0, "band_gap_eV": 1.8, "magnetic_order": "antiferromagnetic"}, "notes_on_the_results": {"notes": ["By their charge within the atoms' spheres, at the nearest k-points that were calculated, the states at the top are 51% Mn d and 28% O p, and those at the bottom 62% Mo d and 12% O p. In these runs r²SCAN's own gap is 1.41 eV. The electrons' permittivity ε∞, in the RPA on r²SCAN's orbitals, is 6.7 on the finest mesh. The quasiparticles' weights Z are 0.68 at the top and 0.72 at the bottom.", "Convergence: meshes of 8 and 12 k-points, with the screening and the empty bands cut off at 100 eV, put the two edge states 2.30 eV apart. Extrapolating the mesh changes that by −0.01 eV, and extrapolating the basis by −0.20 eV. These steps are numerical, and only their sum is G₀W₀'s gap. The basis's effect was found on a coarse mesh, in the chemical cell with parallel spins, with cutoffs of up to 390 eV, and carried to these states by a fit on their orbitals. The gap's numerical error is about ±0.17 eV, mostly from the basis.", "With spin–orbit coupling and the spins along c, the gap is 2.09 eV. The shifts are those of like states in self-consistent r²SCAN+U, at the edges' k-points and others near them in energy. That run has a U of 4 eV, starts from the collinear filling of the d orbitals, and tries no other."]}, "run_times": {"this_property": ["Our DFT code, r²SCAN+U single point with band energies (24 atoms, 150 k-points, bands at 4 k-points, spin-polarised): 16 s on 16 vCPUs (AMD EPYC)."]}}